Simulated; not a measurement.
{"formula": "TiTa5W6", "space_group": "Immm", "property": "orbital make-up of the electronic states", "method": {"name": "r²SCAN, with Löwdin's projections of the states", "program": "our DFT code", "known_error": "In our tests on 61 crystals, our DFT code and VASP agreed within 0.05 eV on a centre and 1 point on a share nine times in ten, but another choice of orbitals often changes a share by 10 to 60% of itself, and typically moves a centre by 0.1 eV, or by 0.3 for an early metal's d and 0.7 for a metal's p."}, "notes": ["Our DFT code projects the states on free atoms' orbitals, made orthogonal by Löwdin's method, and our own script averages over energy, so counts and shares are approximate.", "A shell's centre is the mean energy of the middle 80% of its filled states, over all its element's atoms, and its marks are the means around their 10% and 90% points. Its count includes its share of the bonds, so a formally empty shell has one too.", "Energies are from the Fermi level, and states are counted down to −17 eV. A shell may have gaps between its marks, so its centre is a mean and needn't be a level. Weight in a distant band can pull a mark far out, and the centre too.", "Densities of states are of both spins, and are converged to about 5%, except beside narrow peaks and in dips. Those at the Fermi level are averaged over about 0.1 eV, so beside a steep edge they take in its tail.", "The rest of the states lies in shells that aren't named, such as most elements' outer s, or in no orbital, as between the atoms. Most metals' empty p shells aren't projected on, so their neighbours' counts and shares take in part of that weight.", "These states are calculated without spin–orbit coupling, which would split Ta 5d and W 5d."], "structure": {"cell": {"a": 4.55, "b": 6.441, "c": 13.647}, "sites": [["Ti", "2a", 0, 0, 0], ["Ta", "2d", 0.5, 0, 0.5], ["Ta", "4i", 0, 0, 0.3331], ["Ta", "4j", 0.5, 0, 0.165], ["W", "4h", 0, 0.2501, 0.5], ["W", "8l", 0, 0.25, 0.1665]], "relaxed_in": "r²SCAN", "starting_structure": "a calculated one from the Alexandria database"}, "values": {"filled_shells": {"Ti 3d": {"electrons_per_atom": 2.8, "centre_eV": -1.42, "lower_mark_eV": -3.7, "upper_mark_eV": -0.2}, "Ta 5d": {"electrons_per_atom": 4.0, "centre_eV": -2.13, "lower_mark_eV": -4.3, "upper_mark_eV": -0.5}, "W 5d": {"electrons_per_atom": 5.0, "centre_eV": -1.98, "lower_mark_eV": -4.1, "upper_mark_eV": -0.5}}, "states_at_the_fermi_level_per_eV_per_atom": 0.89, "mean_states_per_eV_per_atom_in_ranges_from_the_fermi_level": {"−1.5 to 0 eV": 1.29, "−0.3 to 0 eV": 1.01, "0 to 0.3 eV": 0.73, "0 to 1.5 eV": 0.43}, "shares_at_the_fermi_level_percent": {"W 5d": 51, "Ta 5d": 24, "Ti 3d": 11, "the rest": 14}, "states_at_the_fermi_level_per_eV_per_atom_of_its_element": {"Ti 3d": 1.17, "Ta 5d": 0.51, "W 5d": 0.9}}, "ground_state": {"method": "r²SCAN", "program": "our DFT code", "energy_above_hull_meV_per_atom": 42, "magnetic_order": "none"}, "notes_on_the_results": {"notes": ["Within 1.5 eV of the Fermi level the density of states, per eV and atom and averaged over about 0.1 eV, is highest (1.67) at −0.65 eV. It stays above half of that from −2.28 to +0.08 eV, which reaches beyond those 1.5 eV. Within 1.5 eV of the Fermi level it is lowest (0.22) at the upper end of that range."]}, "run_times": {"this_property": ["Our DFT code, r²SCAN single point with density of states (12 atoms, 8×8×8 k-mesh, 15×15×15 k-mesh for the density of states): 63 s on 16 vCPUs (AMD EPYC)."]}}